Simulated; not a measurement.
{"formula": "Ca2LaYS4", "space_group": "P2/m", "property": "optical response and colour of a metal", "method": {"name": "r²SCAN", "program": "dft", "known_error": "In our tests on 21 metals, its reflectance near 633 nm missed the measured one by 4 percentage points in the median, but by 19 to 28 in copper, TiN and AuAl₂, and in an earlier test by 38 in VN."}, "notes": ["The spectrum is that of independent particles, without local fields or spin–orbit coupling. The free electrons' damping isn't calculated, but taken as 0.1 eV. The transitions between bands are smeared by 0.1 eV, and their lifetimes, which would smooth peaks and dips, are left out.", "A reflectance is a flat surface's at normal incidence, and the colour is that of its mirror reflection in daylight. They and ε are means over polarisations. The film is free-standing and has that mean ε, and the sunlight is AM1.5G. The sphere is far smaller than the wavelength, and a value for a range is a mean over photon energy. The dip is the lowest clear local minimum from 390 to 750 nm, and its place is only rough.", "r²SCAN misplaces the f levels of La, so the transitions from or to them are unreliable.", "The lowest plasmon is taken as the first energy at which ε₁ rises through zero with an ε₂ under 2, or under 5 if that zero is sharp. The strongest peak of energy loss can lie far higher."], "values": {"unscreened_plasma_energy_of_free_electrons_eV": 4.18, "least_unscreened_plasma_energy_over_polarisations_eV": 3.48, "polarisation_of_plasmon_and_onset": "in the direction in which the crystal conducts best", "lowest_plasmon_eV": 2.11, "interband_onset_eV": null, "width_of_clear_window_above_plasmon_eV": 0.0, "reflectance_percent": {"450 nm": 7, "550 nm": 10, "633 nm": 18, "650 nm": 22}, "permittivity_at_633_nm": {"ε1": 0.08, "ε2": 1.4}, "dip_in_reflectance": {"wavelength_nm": 460, "reflectance_percent": 7}, "interband_ε2": {"0.5 eV": 1.9, "0.75 eV": 1.7, "1 eV": 7.1, "1.25 eV": 2.9, "1.5 eV": 1.4, "2 eV": 1.2, "3 eV": 0.86, "5 eV": 3.2}, "colour_CIELAB": {"L*": 40, "a*": 10, "b*": 12, "C*": 16}, "sunlight_absorbed_by_an_opaque_piece_percent": 54, "daylight_through_a_10_nm_film_percent": 84, "width_of_hyperbolic_range_eV": 0.0, "absorption_of_a_small_sphere_in_water_um2_per_um3": {"400 to 700 nm": 14, "700 to 1350 nm": 34}, "mean_interband_ε2_from_800_to_2500_nm": 3.2}, "structure": {"cell": {"a": 6.955, "b": 4.002, "c": 7.03, "beta": 109.12}, "sites": [["Ca", "1a", 0, 0, 0], ["Ca", "1e", 0.5, 0.5, 0], ["La", "1f", 0, 0.5, 0.5], ["Y", "1g", 0.5, 0, 0.5], ["S", "2m", 0.2624, 0, 0.7573], ["S", "2n", 0.2595, 0.5, 0.2502]], "relaxed_in": "r²SCAN", "starting_structure": "a calculated one from the Alexandria database"}, "ground_state": {"method": "r²SCAN", "program": "dft", "energy_above_hull_meV_per_atom": 52, "magnetic_order": "none"}, "notes_on_the_results": {"notes": ["The free electrons' plasma energy is 4.18 eV (4.5 at 3° from a, 4.5 along b and 3.5 nearly perpendicular to the ab plane). The plasmon is given for light polarised in the direction in which the crystal conducts best. With the transitions between bands, the lowest plasmon lies at 2.11 eV, where that polarisation's ε₁ rises through zero and ε₂, with the free electrons' part, is 1.3.", "Up to 8 eV, the mean ε₂ of the transitions between bands has local peaks of 7.1 at 1.0 eV and 1.5 at 2.4 eV. For light polarised in the direction in which the crystal conducts best, the ε₂ of the transitions between bands is already over 1 at 0.3 eV, the lowest energy that is looked at, so no onset is given. But it falls under 1 higher up. Counting only energies below 5 eV, it stays there longest from 2.34 eV, and that stretch ends at 3.83 eV. It is over 1 at the plasmon, so no clear window, in which it would stay under 1, opens there.", "At 633 nm, by axis, ε is −0.71 + 1.7i at 3° from a, 0.19 + 1.5i along b and 0.75 + 1.2i nearly perpendicular to the ab plane. Depending on the polarisation, the reflectance runs from 7 to 31%, a contrast of 24 points.", "Between 0.5 and 5 eV, a small sphere of it in water absorbs with its most prominent peak at 1.58 eV, where its cross-section for each volume is 117 μm² per μm³ and ε is −3.4 + 0.99i for the polarisation that absorbs most. The sphere's plasmon needs ε₁ near −3.5 and a small ε₂.", "From 7.63 eV to 8 eV, the highest that is looked at, ε₁ is negative for one polarisation and positive for another, and that is the widest of several such stretches. But to count as hyperbolic it has to be larger in size than ε₂ in both, and no such range is 0.05 eV wide. Within that stretch it comes nearest at 7.98 eV, where ε is −0.29 + 6.6i at 20° from a and 0.31 + 7.0i at 39° from c."]}, "run_times": {"this_property": ["r²SCAN single point with independent-particle optics (8 atoms, 336 k-points, 168-point k-mesh for the optics, 114 bands, k·p interpolation between the k-points): 2.1 min on 4 vCPUs (AMD EPYC)."]}}